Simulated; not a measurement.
{"formula": "CaMg4Pd", "space_group": "Pmma", "property": "plasma frequency and Fermi velocity", "method": {"name": "r²SCAN", "program": "The DFT code and BoltzTraP2 26.3.1", "known_error": "In our tests on 28 metals, its plasma frequencies missed the measured ones by 13% in the median and were mostly too high, most of all in the magnets Fe and FeSn, at 1.7 and 2.6 times the measured."}, "notes": ["BoltzTraP2 interpolated the bands from 2232 irreducible k-points. The sums over the Fermi surface are at 300 K, without spin–orbit coupling. The plasma frequency is Drude's, unscreened. All electrons are taken to have one mean free path λ, which isn't calculated. Correlations that make electrons heavier are left out."], "values": {"plasma_frequency_eV": 5.1, "rms_fermi_velocity_1e5_m_per_s": 7.02, "resistivity_times_mean_free_path_1e-16_ohm_m2": 14.0, "lowest_plasma_frequency_eV": 4.58, "highest_plasma_frequency_eV": 5.47, "resistivity_times_mean_free_path_along_best_axis_1e-16_ohm_m2": 12.6, "resistivity_times_mean_free_path_along_worst_axis_1e-16_ohm_m2": 17.4}, "structure": {"cell": {"a": 8.812, "b": 4.195, "c": 7.623}, "sites": [["Ca", "2e", 0.25, 0, 0.4059], ["Mg", "2a", 0, 0, 0], ["Mg", "2f", 0.25, 0.5, 0.0433], ["Mg", "4j", 0.0651, 0.5, 0.6997], ["Pd", "2e", 0.25, 0, 0.8027]], "relaxed_in": "r²SCAN", "starting_structure": "a calculated one from the Alexandria database"}, "ground_state": {"method": "r²SCAN", "program": "dft", "energy_above_hull_meV_per_atom": 11, "magnetic_order": "none"}, "notes_on_the_results": {"notes": ["The plasma frequency is 5.47 eV along a, 5.22 along b and 4.58 along c, with a root mean square of 5.10. On their own k-mesh, these sums have 0.48 states per eV and atom at the Fermi level.", "The resistivity times λ is 12.6 × 10⁻¹⁶ Ω m² along a, 12.8 along b and 17.4 along c, with a harmonic mean of 14.0."]}, "run_times": {"this_property": ["r²SCAN single point with band energies, 10 runs (12 atoms, 168 k-points): from 11 s (bands at 60 k-points) to 37 s (bands at 1,116 k-points) on 16 vCPUs (AMD EPYC), summing to 3.6 min.", "BoltzTraP2, band interpolation and Boltzmann transport, 5 runs (12 atoms, 8 bands): from 9 s (60 irreducible k-points) to 36 s (2,232 irreducible k-points) on 4 vCPUs (AMD EPYC), summing to 78 s.", "Together these used 62 vCPU-minutes."]}}